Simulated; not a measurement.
{"formula": "BaPdPtGa", "space_group": "R3m", "property": "relaxed structure and formation energy", "method": {"name": "r²SCAN", "program": "our DFT code", "known_error": "On alloys and other crystals with few anions or none in our tests, it missed measured formation enthalpies by 0.05 eV per atom and volumes by 1.5% on average. Its competing phases and elements may have used any of our builds. Put on one zero, their energies agreed within 0.13 meV per atom in nine of ten, but about one magnetic run in fifty ended in another state."}, "notes": ["A learned potential took the relaxation's first steps, and DFT finished it. No distortion of lower symmetry was looked for, except any that an order of spins or orbitals brings, so the crystal may be unstable against one.", "The values with spin–orbit coupling rest on a further run, with no atom moved. All the others leave it out. In our tests on six compounds, our DFT code and VASP differed by 0.01 eV per atom on average in the coupling's effect on the formation energy.", "The hull is built from a list of measured and predicted phases of these elements, in the same method. Most of those were relaxed by a learned potential and then loosely by DFT, which in a few left the potential's cell as it was.", "In our tests the cohesive energies of 22 transition metals missed by 0.4 eV per atom on average, and a compound carries its elements' errors in proportion.", "The states at the Fermi level are averaged over about 0.1 eV.", "The formation energy is relative to bcc Ba, fcc Pd (ferromagnetic in r²SCAN, unlike the real metal; the moments lower that metal by about 10 meV per Pd atom), fcc Pt and α-Ga.", "Our list of phases has no other structure of this formula, so none was compared."], "values": {"formation_energy_eV_per_atom": -0.802, "energy_above_hull_meV_per_atom": 42, "cohesive_energy_eV_per_atom": 4.47, "band_gap_eV": 0.0, "states_at_fermi_level_per_eV_per_atom": 0.44, "unenhanced_sommerfeld_coefficient_mJ_per_K2_per_mol_of_atoms": 1.03, "density_g_per_cm3": 8.95, "volume_Å3_per_atom": 23.58, "magnetic_order": "none", "formation_energy_with_spin_orbit_eV_per_atom": -0.781, "band_gap_with_spin_orbit_eV": 0.0, "states_at_fermi_level_with_spin_orbit_per_eV_per_atom": 0.46, "dimensions_of_bonding": 3, "is_polar": true, "nearest_neighbours_Å": {"Pt–Ga": 2.58, "Pd–Ga": 2.61, "Ba–Pd": 3.3}, "neighbours": {"Ba": "4 Pd (1 at 3.30 and 3 at 3.44 Å), 4 Pt (1 at 3.34 and 3 at 3.41 Å) and 6 Ga (3 at 3.71 and 3 at 3.86 Å)", "Pd": "3 Ga at 2.61 Å, 3 Pt at 2.74 Å and 4 Ba (1 at 3.30 and 3 at 3.44 Å)", "Pt": "3 Ga at 2.58 Å, 3 Pd at 2.74 Å and 4 Ba (1 at 3.34 and 3 at 3.41 Å)", "Ga": "3 Pt at 2.58 Å, 3 Pd at 2.61 Å and 6 Ba (3 at 3.71 and 3 at 3.86 Å)"}, "lowest_mixture_of_other_formulas": [{"formula": "BaPd3Ga2", "space_group": "Imma", "share_of_atoms": 0.5, "formation_energy_eV_per_atom": -0.776, "structure_is_from": "our own calculations"}, {"formula": "Ba2Pt3", "space_group": "Cmce", "share_of_atoms": 0.278, "formation_energy_eV_per_atom": -0.903, "structure_is_from": "OQMD"}, {"formula": "BaPt2Ga2", "space_group": "P2_1/c", "share_of_atoms": 0.139, "formation_energy_eV_per_atom": -0.92, "structure_is_from": "the Materials Project"}, {"formula": "BaPtGa", "space_group": "P2_13", "share_of_atoms": 0.083, "formation_energy_eV_per_atom": -0.92, "structure_is_from": "OQMD"}], "energy_above_that_mixture_meV_per_atom": 42}, "structure": {"cell": {"a": 4.406, "c": 16.836}, "sites": [["Ba", "3a", 0, 0, 0], ["Pd", "3a", 0, 0, 0.1961], ["Pt", "3a", 0, 0, 0.8016], ["Ga", "3a", 0, 0, 0.4941]], "relaxed_in": "r²SCAN", "before_relaxation": {"source": "a calculated one from the Alexandria database", "space_group": "R3m", "cell": {"a": 4.444, "c": 16.982}, "sites": [["Ba", "3a", 0, 0, 0], ["Pd", "3a", 0, 0, 0.1969], ["Pt", "3a", 0, 0, 0.8006], ["Ga", "3a", 0, 0, 0.494]]}}, "notes_on_the_results": {"notes": ["No lower state came from starting with parallel spins."]}, "run_times": {"relaxation_and_ground_state": ["The learned potential PET-MAD, first guess at the structure, which DFT may not use (4 atoms): 10 s on 4 vCPUs (AMD EPYC).", "Our DFT code, r²SCAN single point, 4 runs (4 atoms): from 6 s (320 k-points, light settings) to 11 s (320 k-points, spin-polarised, light settings) on 4 vCPUs (AMD EPYC), summing to 37 s.", "Our DFT code, r²SCAN relaxation (4 atoms, 500 k-points, 5 steps): 18 s on 4 vCPUs (AMD EPYC).", "Our DFT code, r²SCAN relaxation (4 atoms, 2,560 k-points, 5 steps): 35 s on 16 vCPUs (Intel Xeon).", "Our DFT code, r²SCAN single point with band energies (4 atoms, 675 k-points, bands at 264 k-points): 31 s on 4 vCPUs (AMD EPYC).", "Our DFT code, r²SCAN single point with density of states (4 atoms, 1,568 k-points): 20 s on 4 vCPUs (AMD EPYC).", "Our DFT code, r²SCAN+SOC single point with density of states (4 atoms, 1,568 k-points): 28 s on 16 vCPUs (AMD EPYC).", "Together these used 25 vCPU-minutes."]}}